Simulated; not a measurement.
{"formula": "Sr2CaS3", "space_group": "P-3m1", "property": "band gap", "method": {"name": "HSE06, without phonons or spin–orbit coupling, but for the values that name the coupling", "program": "dft", "known_error": "In our tests on 150 semiconductors to which it gave 1 to 4 eV, HSE06 missed the measured gap by 0.3 eV on average, and was up to about 1 eV too narrow in ionic ones."}, "structure": {"cell": {"a": 4.173, "c": 10.232}, "sites": [["Sr", "2d", "1/3", "2/3", 0.3278], ["Ca", "1a", 0, 0, 0], ["S", "1b", 0, 0, 0.5], ["S", "2d", "1/3", "2/3", 0.845]], "relaxed_in": "r²SCAN+rVV10", "starting_structure": "a calculated one from the Open Quantum Materials Database"}, "values": {"band_gap_eV": 3.39, "gap_type": "indirect", "valence_top_at": "Γ", "conduction_bottom_at": "M", "least_direct_gap_eV": 4.04, "least_direct_gap_at": "M", "band_gap_with_spin_orbit_eV": 3.36}, "ground_state": {"method": "r²SCAN+rVV10", "program": "dft", "energy_above_hull_meV_per_atom": 12, "band_gap_eV": 2.78, "magnetic_order": "none"}, "notes_on_the_results": {"notes": ["The gap with spin–orbit coupling is HSE06's, less the 0.03 eV that the coupling takes from the gap in r²SCAN on this structure."]}, "run_times": {"this_property": ["HSE06 single point (6 atoms, 72 k-points): 12 s on 16 vCPUs (AMD EPYC).", "r²SCAN single point, 2 runs (6 atoms): 5 s (72 k-points) and 6 s (243 k-points) on 4 vCPUs (AMD EPYC).", "r²SCAN single point with band energies, 2 runs (6 atoms, 72 k-points): 6 s (bands at 11 k-points) and 8 s (bands at 58 k-points) on 4 vCPUs (AMD EPYC).", "r²SCAN+SOC single point with band energies (6 atoms, 72 k-points, with a search for the band edges over many further k-points): 6 s on 16 vCPUs (AMD EPYC).", "Together these used 6.5 vCPU-minutes.", "Of these, the runs added for a study of the band edges with spin–orbit coupling (methods run: r²SCAN, r²SCAN+SOC) used 3.3 vCPU-minutes.", "A calculation may also rest on runs that weren't added for it."]}}